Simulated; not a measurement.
{"formula": "BaSr2TiO5", "space_group": "Immm", "property": "elastic stiffness", "method": {"name": "r²SCAN, from the stresses under strains of about 1% with the atoms relaxed, at 0 K", "program": "dft", "known_error": "In our tests of r²SCAN on semiconductors and insulators without moments, the bulk modulus was typically 6% from the measured one (167 crystals), and the shear modulus 4%, mostly too high (57)."}, "notes": ["The constants are the independent ones, in Voigt's notation, with x along a and y in the plane of a and b.", "The first three moduli are a polycrystal's, as Hill's means of Reuss's and Voigt's bounds, and they give the sound speeds and the Debye temperature. The hydrostatic bulk modulus is a single crystal's, in the limit of zero pressure. The minimum conductivity is Cahill's estimate of what vibrations alone would carry in the same solid fully disordered, at high temperature, and isn't the crystal's.", "An elastically stable crystal can still have unstable vibrations.", "The remaining notes are on the crystal's structure and ground state.", "In a wide-gap oxide of Ti, V, Nb, Ta, Mo or W, the gap in r²SCAN is typically 0 to 15% below the measured edge of absorption, by our tests."], "structure": {"cell": {"a": 3.878, "b": 5.987, "c": 11.74}, "sites": [["Ba", "2a", 0, 0, 0], ["Sr", "4j", 0.5, 0, 0.2863], ["Ti", "2c", 0.5, 0.5, 0], ["O", "2d", 0.5, 0, 0.5], ["O", "8l", 0, 0.2309, 0.376]], "relaxed_in": "r²SCAN", "starting_structure": "a calculated one from the Alexandria database"}, "values": {"bulk_modulus_GPa": 116, "shear_modulus_GPa": 61.1, "young_modulus_GPa": 156, "poisson_ratio": 0.28, "elastically_stable": true, "elastic_constants_GPa": {"C11": 230, "C12": 55.1, "C13": 75.9, "C22": 215, "C23": 54.1, "C33": 235, "C44": 56.4, "C55": 63.7, "C66": 35.3}, "density_g_per_cm3": 5.37, "hydrostatic_bulk_modulus_GPa": 116, "bulk_modulus_bounds_GPa": [116, 117], "shear_modulus_bounds_GPa": [58.1, 64.1], "universal_anisotropy_index": 0.52, "bulk_over_shear_modulus": 1.91, "young_moduli_along_x_y_z_GPa": [198, 195, 204], "linear_compressibilities_along_x_y_z_per_TPa": [2.69, 3.31, 2.62], "longitudinal_sound_speed_km_per_s": 6.07, "transverse_sound_speed_km_per_s": 3.37, "mean_sound_speed_km_per_s": 3.76, "debye_temperature_K": 452, "minimum_lattice_thermal_conductivity_W_per_m_K": 1.2}, "ground_state": {"method": "r²SCAN", "program": "dft", "energy_above_hull_meV_per_atom": 29, "magnetic_order": "none"}, "run_times": {"this_property": ["r²SCAN relaxation in a fixed cell for the elastic constants, 6 runs (9 atoms, 128 k-points, 4 steps): 8 to 10 s each on 16 vCPUs (AMD EPYC), summing to 54 s.", "r²SCAN relaxation in a fixed cell for the elastic constants (9 atoms, 128 k-points, 1 step): 12 s on 4 vCPUs (AMD EPYC).", "Together these used 15 vCPU-minutes."]}}